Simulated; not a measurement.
{"formula": "ErPdSb", "space_group": "F-43m", "property": "refractive index and optical absorption", "method": {"name": "r²SCAN by independent particles, moved to HSE06's gap, without excitons, local fields, phonons or spin–orbit coupling", "program": "our DFT code"}, "notes": ["The 4f electrons of Er are held in the core, so every transition from or to them is missing, and the real crystal can absorb light below these onsets.", "The onsets share the error of HSE06's gap. In our tests on nine compounds of Pd, Pt or Ir without moments, none an oxide, fluoride or chloride, HSE06 missed the measured gap by 0.3 eV on average, either way.", "Coordinates of k are in the reciprocal axes of the conventional cell.", "The remaining notes are on the crystal's structure and ground state.", "Er is calculated as trivalent, with its 4f electrons held in the core, so their moment and levels are left out. Its PAW file is pslibrary's, regenerated with an added f projector that was set by agreement with VASP.", "The ground state's values with spin–orbit coupling are our DFT code's without it, plus the changes that VASP finds in r²SCAN, since our DFT code can't add it with our PAW files that hold 4f electrons in the core."], "caution": "Some of these results are doubtful; see the notes after them.", "values": {"refractive_index_at_long_wavelengths": 3.89, "electronic_permittivity": 15.1, "refractive_index_at_589_nm": 4.34, "abbe_number": null, "onset_of_direct_absorption_at_1_per_μm_eV": 1.28, "onset_above_band_gap_eV": 0.86, "onset_of_direct_absorption_at_10_per_μm_eV": 1.41, "direct_absorption_at_589_nm_per_μm": 30, "efficiency_of_an_ideal_solar_cell_0.5_μm_thick_by_direct_absorption_percent": 5.4}, "structure": {"cell": {"a": 6.518}, "sites": [["Er", "4a", 0, 0, 0], ["Pd", "4c", 0.25, 0.25, 0.25], ["Sb", "4b", 0.5, 0.5, 0.5]], "relaxed_in": "r²SCAN", "starting_structure": "a calculated one from the Materials Project"}, "ground_state": {"method": "r²SCAN", "program": "our DFT code", "energy_above_hull_meV_per_atom": 0, "magnetic_order_without_4f_moments": "none"}, "notes_on_the_results": {"notes": ["Every transition is moved up by 0.20 eV, which makes the least direct gap 1.28 eV, as in HSE06. The band gap in HSE06 is 0.42 eV, and without phonons nothing is absorbed between the two.", "The transition across r²SCAN's least direct gap, at a point near k = (0.08, 0.03, 0), is allowed: its Kane energy 2|p|²/m is 2.30 eV, as a mean over polarisations. Another strong transition lies only 0.07 eV higher, and isn't counted.", "Up to 8 eV, the mean ε₂, smoothed, has peaks of 16 at 2.6 eV, 17 at 4.6 eV, 11 at 5.7 eV and 9.7 at 6.6 eV.", "Light of 589 nm lies above the direct gap, so the index there is the real part of a complex one, which we haven't tested and which can change fast with the wavelength. The index doesn't rise from 656 nm to 486, where it is 4.41 and 4.10, so it has no Abbe number.", "Sunlight (AM1.5G) offers 66.8 mA/cm² above the band gap of 0.42 eV, of which a film 500 nm thick on a mirror, with no reflection at its front, absorbs 36.3 by direct transitions. With only the radiative loss of a perfect absorber with that gap, a film's efficiency would be 5.4%. With so indirect a gap a real film also absorbs with a phonon's help, as silicon does, and could be far more efficient.", "Spin–orbit coupling, which is left out, narrows the least direct gap by an estimated 0.08 eV, and may move the onsets by as much.", "The remaining notes are on the crystal's structure and ground state.", "Without spin–orbit coupling, a narrow gap in r²SCAN of a compound of Sb, Te, Hg or Tl can be too wide as well as too narrow."], "on_the_method": {"known_error": "We have no test with 4f electrons held in the core, and in our tests on 54 other crystals with direct gaps over 1.2 eV, it missed the refractive index measured below the gap by 3% on average."}}, "run_times": {"this_property": ["Our DFT code, HSE06 single point with band energies (3 atoms, 6×6×6 k-mesh, bands at 1 k-point): 20 s on 16 vCPUs (AMD EPYC).", "Our DFT code, r²SCAN single point with independent-particle optics, 2 runs (3 atoms, 8×8×8 k-mesh): 7 s (1 k-point for the optics, 16 empty bands) and 14 s (24 empty bands) on 4 vCPUs (AMD EPYC).", "Together these used 6.7 vCPU-minutes."]}}